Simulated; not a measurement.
{"film": "Ru", "face": "Ru(0001)", "precursor": "Ru3(CO)12", "co_reactants": ["O2"], "about": "A calculated cycle of thermal atomic layer deposition (ALD), in growth on one face of the film itself, so it says nothing of nucleation on another material. Its values are calculated, and use a measurement only where they say so. The precursor and the process may never have been tried, and volatility wasn't calculated. * marks an adsorbed species, (g) a gas and (s) a solid. Formulas show which atoms are joined, and no multiple bonds.", "caveat": "In rev-vdW-DF2's tests of this slab with Cl, CO and an adatom, a finer k-mesh than the energies' moved an energy of adsorption by up to 0.01 eV (0.5%), a wider cell (where the site was the same) by 0.01 eV (0.6%), and more held layers by 0.07 eV (3.3%), where the percentages are of those energies' mean size.", "series": ["Thermal ALD on Ru(0001) with O2, in which the metal's precursor changes", "Thermal ALD on Ru(0001) from Ru3(CO)12, in which the co-reactant changes", "Thermal ALD from Ru3(CO)12 and O2, in which the film or its face changes"], "conditions": "Ru3(CO)12 at 10 Pa for 2 s, then O2 at 100 Pa for 10 s, each followed by 5 s in vacuum. Single Ru(CO)4 units are in equilibrium with larger molecules, which are taken to land as such units with no barrier.", "method": {"slab": "The slab was cut from the crystal at rev-vdW-DF2's lattice (a = 2.711, c = 4.276 Å), and is 6.4 Å thick, with its lowest 50% of atoms held.", "dft": "Plane-wave PAW DFT in our DFT code. Each adsorbed fragment and each step was calculated alone on a slab about 11 to 14 Å wide. Learned potentials proposed poses and paths, and rev-vdW-DF2 gave the structures and the adsorbates' harmonic vibrations. r²SCAN+rVV10, optB88-vdW and RPBE are single points on those. optB88-vdW is close kin to rev-vdW-DF2, so their agreement shows little. RPBE has no dispersion, and can leave a molecule unbound on those structures, which acts as a false barrier to its landing, so its kinetics means little for bulky precursors.", "network": "The steps were listed by rule: the loss of each ligand, the scissions of small fragments, chosen transfers of H and of ligands, and the ways to volatile products. A step outside that list may be faster. A metal complex or silane that any of our cycles doses is taken only in the pose in which it lands, even where a step makes it on the face. Some have a form that is lower by 0.2 to about 2 eV, so such a step can be far too slow. No step here joins C* to C2*, which can matter. ", "rates": "Harmonic transition-state theory, on the adsorbates' own modes less a saddle's lowest, with those under 50 cm⁻¹ raised to that, and ideal gases with their full entropy. There's no tunnelling, and equivalent paths count once. Diffusion and a molecule's landing in its adsorbed state are assumed to have no barrier. An atom joins or leaves a solid, with no barrier, as a bare adatom. On a flat face a lone one usually lies well above the solid, so the last ligand may leave more easily at a real step or island. A metal atom can also do so with one of the face's O, as at a kink, and in a further run with one halogen. Either can give etching, which may or may not be real. Where DFT's layers of a compound film's own elements, or of Al or Zn, gather into islands, atoms also pass straight between those and the solids, which can speed etching as well as growth, though a step's values are a lone adatom's. Other atoms first have to leave theirs.", "simulation": "Our own mean-field rate equations, with 15 sites a nm² and nothing fitted to measurements, ran from the clean face for up to 100 cycles. Residues can go on building up for thousands, so even a growth that isn't marked as still changing may later fall, or stop. By-products never return, one with a metal, Si or B but no C or H leaves no faster than its vapour pressure in that functional allows (where it isn't also a reactant, and the calculated solids and 100 Pa of O2 can make it up; RPBE's is often many powers of ten above the others', and can give false etching), and the face keeps its structure. In a cycle, residues stay on top and block the face, and a solid that their chemical potentials favour is only noted. The precursor was also run by itself, on the steps that all its cycles on this face share, and once more with its metal's carbides, nitrides, oxides and phosphides free to grow and one atomic layer of the film within reach. Any carbon of its own can also become graphite, with no barrier, in a third such run, and in no other. In those three its own O, and its N except on a nitride, are crowded as its other fragments are. No other solid has a surface of its own, so the model can miss the growth of an oxide that ends a real window. The cycles ended sooner only where they repeated exactly, or were very slow to integrate. Any others are marked as still changing if their deposit varied by over 5% plus 0.005 atoms a nm² in the last 30, unless they swing. A swing's mean can depend on the time steps. Bare foreign adatoms that are under 1e-20 a site name no solid, unless the face also holds islands of them, or bare carbon chains.", "crowding": "A fragment's binding weakens as in DFT's layers of it, or of one with the same two or more atoms other than H, and steeply beyond the densest, which a small cell can make too sharp for a large ligand. Any other, and NH3, is raised by the layer's spreading pressure times its van der Waals footprint, and if it's volatile by at most its binding. Any attraction in DFT's layers is left out, unless single atoms gather into islands. A gas with a calculated vapour pressure counts as volatile above 1e-4 Pa, a sharp switch that can itself start or stop the growth. Only this cycle's own layers lend their curves, so another cycle on this face may crowd the same fragment differently. A molecule that may lie on top of the layer takes almost no room, so one that evaporates slowly can pile up past a layer. A metal complex's saddle is raised as its reactants are, and any other by the mean of its two sides. There are no hydrogen bonds between unlike species, so NH3 and H2O are hindered too much. In 5678 of our rev-vdW-DF2 calculations of a fragment or a saddle in a layer of another, made after this rule was chosen, the mean rise was 0.52 eV, and 0.80 eV by this rule, whose mean error was 0.50 eV (77% of the rises' mean size). 40% of those layers were of O, CO, Cl or F, and 75% on pure metals. A full layer can jam, since a step's products need their whole size in it, which can give a false lack of growth. Growth can be very sensitive to those sizes: making one residue 7% smaller cut one cycle's a hundredfold, and giving fragments that differ only in H their own sizes, in place of one, moved some onsets by over 200 K, in several functionals alike. The model also assumes that H crowds only H, that bare metal atoms crowd only each other, that a co-reactant's own O, N, halogen, Si, B, Al or Zn species crowd only each other (but for O beside a halide or oxide precursor), and that all the rest crowd each other. In DFT's layers those groups do crowd each other. The assumption stands in for a real layer's defects and for reactions on top of it, so the groups' amounts can add up to more than a real face holds. One further run has a single group."}, "checks_against_measurements": ["This model missed our pass mark against published processes (70% of each outcome right, and temperatures within 50 K, better than guessing their median and 75% in order). So did an earlier version, whose cases guided its changes. It ran at its own doses, on flat faces, and is fitted to no case, but wasn't built blind to any. Growth counted, self-limited or not, at any temperature that the paper tried, unless one foreign solid stayed favoured. The figures are rev-vdW-DF2's. Its new cases are too few for a pass. Of 6 processes that grew the metal, it grew it in 3, but all of those are just old cases with one more dose. In 6 that grew an oxide or a nitride, it grew no metal, but nothing else either. For 7 precursors, its temperatures of decomposition were a mean 219 K from the published ones (42% of the absolute temperature; +162 K with its sign), or 120 K (23%; +40 K) if their carbon can become graphite, against 85 K for guessing their median. Many of the published ones are only upper bounds, and one is disputed. On the old cases, which are no test of the changes, it grew the metal in 19 of the 24 that did (RPBE in 4, and rev-vdW-DF2 in 2 if every adsorbate crowds every other), and wrongly in 3 of the 11 that didn't. It was off by 78 K (16%; +58 K) in 18 lowest reported temperatures of growth, against 47 K for guessing, and by 267 K (50%; +255 K) in 8 of decomposition, or 126 K (24%; +37 K) with graphite, against 86 K. Temperatures outside 50 to 650 °C count as those ends, and without graphite 9 of the 15 precursors didn't decompose below 650 °C. Most of the processes that grew the metal burn the ligands of Ru, Rh or Ir, and none confirms the model's growth from a chloride, or of a silicide or an aluminide.", "Against the tabulated enthalpies of 26 whole reactions of 12 precursors (halides, carbonyls and RuO₄), for each molecule of precursor, the mean absolute error was 1.57 eV (47% of the mean size) in rev-vdW-DF2, 1.59 (47%) in r²SCAN+rVV10, 1.94 (57%) in optB88-vdW and 1.76 (52%) in RPBE. Every one was too far uphill in every method, so the methods' spread doesn't show this error. VASP repeated three of them in all but RPBE, and was a further 0.05 to 0.36 eV uphill (2% to 13% of the error). In rev-vdW-DF2, 93 differences between them of over 0.3 eV (5.1 on average) were 15% off, and 95% had the right sign. So rev-vdW-DF2 missed our pass mark (0.5 eV and 15%). For 3 that burn two precursors' ligands, the mean absolute error was 5.53 eV (8.9% of the mean size) in rev-vdW-DF2, 4.46 (7.1%) in r²SCAN+rVV10, 5.67 (9.1%) in optB88-vdW and 4.88 (7.8%) in RPBE. So rev-vdW-DF2 missed our pass mark (the same).", "Against 15 barriers of small molecules on Ru, Rh, Ir and NiAl, derived from measurements (three are those of functionals that match molecular beams, one of them RPBE), the mean absolute error was 0.41 eV (46% of the mean size) in rev-vdW-DF2, 0.50 (55%) in r²SCAN+rVV10, 0.35 (39%) in optB88-vdW and 0.16 (18%) in RPBE. On average rev-vdW-DF2 put the 7 from the gas 0.56 eV (77%) too low, the 5 splittings on the surface 0.29 eV (31%) too low and the 3 recombinations 0.28 eV (22%) too high. In rev-vdW-DF2, 29 differences between them of over 0.2 eV (0.87 on average) were 58% off, and 86% had the right sign. So rev-vdW-DF2 missed our pass mark (0.2 eV and 25%, with differences under 50% off and 85% right in sign). RPBE met it. Trends between faces are barely tested. No measured case had a halogen, a precursor or a large ligand, or was on Mo or a silicide.", "Against 9 binding energies of H, O and small molecules on Ru, Rh and Ir, derived from measurements, the mean absolute error was 0.33 eV (29% of the mean size) in rev-vdW-DF2, 0.49 (43%) in r²SCAN+rVV10, 0.33 (29%) in optB88-vdW and 0.29 (25%) in RPBE. In rev-vdW-DF2, all of them were too strong. RPBE's error is mostly that of NH₃ and two alkanes, which it binds too weakly or not at all. In rev-vdW-DF2, 7 differences between them of over 0.2 eV (0.61 on average) were 25% off, and 100% had the right sign. So rev-vdW-DF2 missed our pass mark (0.2 eV and 25%, with differences under 50% off and 85% right in sign). Trends between faces are barely tested. No measured case had a halogen, a precursor or a large ligand, or was on Mo or a compound."], "this_network": {"fragments": 16, "steps": {"with a saddle": 12, "with no saddle on their lowest proposed path": 1, "with an estimated top": 2}, "layers": 4}, "how_steps_are_given": "Each functional's list is the reaction energy and the barrier (electronic, in eV), and log10 of the rate constant per second at 200, 300 and 400 °C. All are for the bare face, and count from reactants that lie apart, so crowding changes them. A rate is the constant times each reactant's coverage, and a landing's is for one site at its dose's pressure. The bonds and the prefactor are rev-vdW-DF2's, and the prefactor goes with the electronic barrier at 300 °C. The lists of fastest steps rank only scissions, chosen transfers and desorption, and not additions or most other reverse steps, which may be faster.", "cycle": {"simulation": "rev-vdW-DF2's at 75 °C", "outcome": "self-limited growth", "its last cycle's balance for each Ru atom, to two figures, without traces but with side reactions, which an endless supply of gas can make huge": "0.33 Ru3(CO)12(g) + 2 O2(g) → Ru(s) + 4 CO2(g) + 0.051 CO(g)", "route": "One closed route along that cycle's net flows, for one unit of Ru. Others run beside it, so its net reaction needn't be the balance.", "net": {"reaction": "1/3 Ru3(CO)12(g) + 2 O2(g) → Ru(s) + 4 CO2(g)", "electronic energy, and free energy at 200, 300 and 400 °C with each gas at 1 bar, in eV": {"rev-vdW-DF2": [-9.58, -10.32, -10.49, -10.65], "r²SCAN+rVV10": [-9.48, -10.22, -10.39, -10.55], "optB88-vdW": [-9.4, -10.15, -10.31, -10.47], "RPBE": [-9.5, -10.24, -10.4, -10.57]}, "agreement": "The functionals agree on the sign at 300 °C, where they differ by up to 0.18 eV, or 2% of its mean size.", "by_other_methods": {"about": "Enthalpy at 298 K, partly from measurement. The gases and the solid's free atoms are in each method, in Gaussians, with rev-vdW-DF2's vibrations. The atoms condense by their elements' measured enthalpies of sublimation (CRC Handbook, 2000), and a compound forms from its elements in rev-vdW-DF2. It has no spin–orbit coupling, whose lowering of a heavy atom would put deposition further downhill. No rate or simulation uses it. Against the tabulated enthalpies of 12 reductions of gaseous halides and oxides by H₂, the mean absolute error was 0.46 eV (20% of the mean size) in ωB97M-V, 0.55 (23%) in ωB97M(2) and 0.35 (15%) in CCSD(T). So ωB97M-V missed our pass mark (0.5 eV and 15%). On the 26 reactions by which the slabs' methods were checked, the mean absolute error was 0.72 eV (21% of the mean size) in ωB97M-V, 0.85 (25%) in ωB97M(2) and 0.32 (9.4%) in CCSD(T). On the 3 that burn ligands, the mean absolute error was 1.68 eV (2.7% of the mean size) in ωB97M-V, 1.68 (2.7%) in ωB97M(2) and 0.32 (2.1%) in CCSD(T) (on the 1 that gave a value). No scored case had Rh or Ir.", "enthalpy_at_25_°C_eV": {"ωB97M-V": -10.16, "ωB97M(2)": -9.14}}}, "doses": [{"dose": "Ru3(CO)12", "sum": "1/3 Ru3(CO)12(g) → Ru(s) + 4 CO*", "steps": [{"step": "Ru3(CO)12(g) → 3 Ru(CO)4*", "times": "1/3", "rev-vdW-DF2": [-8.9, 0.0, 3.5, 3.4, 1.7], "r²SCAN+rVV10": [-10.4, 0.0, 3.5, 3.5, 3.3], "optB88-vdW": [-8.04, 0.0, 3.5, 3.4, 1.8], "RPBE": [-4.17, 0.0, -3.2, -6.9, -9.4]}, {"step": "Ru(CO)4* → Ru(CO)3* + CO*", "rev-vdW-DF2": [-0.49, 0.24, 11.0, 11.5, 11.9], "r²SCAN+rVV10": [-0.46, 0.36, 9.8, 10.5, 11.0], "optB88-vdW": [-0.59, 0.1, 12.5, 12.8, 12.9], "RPBE": [-0.72, 0.0, 13.0, 13.1, 13.1], "bonds_at_the_saddle": "Ru–O 2.75 Å", "log10_prefactor": 13.6}, {"step": "Ru(CO)3* → Ru(CO)2* + CO*", "note": "Its top isn't a converged saddle, but is held where a learned potential's was.", "rev-vdW-DF2": [-0.11, 0.21, 11.0, 11.3, 11.6], "r²SCAN+rVV10": [-0.18, 0.24, 10.7, 11.1, 11.4], "optB88-vdW": [-0.08, 0.23, 10.8, 11.2, 11.5], "RPBE": [-0.05, 0.26, 10.4, 10.9, 11.2], "log10_prefactor": 13.2}, {"step": "Ru(CO)2* → Ru(CO)* + CO*", "rev-vdW-DF2": [0.18, 0.41, 9.1, 9.9, 10.5], "r²SCAN+rVV10": [0.25, 0.51, 8.0, 9.0, 9.7], "optB88-vdW": [0.07, 0.33, 10.0, 10.6, 11.1], "RPBE": [-0.23, 0.13, 12.1, 12.4, 12.6], "bonds_at_the_saddle": "Ru–O 3.27 Å", "log10_prefactor": 13.5}, {"step": "Ru(CO)* → Ru* + CO*", "rev-vdW-DF2": [-0.19, 0.27, 10.0, 10.5, 10.9], "r²SCAN+rVV10": [-0.21, 0.27, 9.9, 10.5, 10.8], "optB88-vdW": [-0.22, 0.26, 10.1, 10.5, 10.9], "RPBE": [-0.22, 0.31, 9.6, 10.2, 10.6], "bonds_at_the_saddle": "Ru–C 2.84 Å", "log10_prefactor": 12.9}, {"step": "Ru* → Ru(s)", "reaction_energy_eV": {"rev-vdW-DF2": -1.34, "r²SCAN+rVV10": -1.37, "optB88-vdW": -1.26, "RPBE": -1.24}}]}, {"dose": "O2", "sum": "2 O2(g) + 4 CO* → 4 CO2(g)", "steps": [{"step": "O2(g) → O2*", "times": "2", "rev-vdW-DF2": [-1.0, 0.0, 5.2, 5.1, 5.1], "r²SCAN+rVV10": [-0.82, 0.0, 5.2, 5.1, 5.1], "optB88-vdW": [-1.02, 0.0, 5.2, 5.1, 5.1], "RPBE": [-0.36, 0.0, 5.2, 5.0, 4.7]}, {"step": "O2* → 2 O*, with no saddle by assumption", "times": "2", "note": "Many starts of O2* fell apart as they relaxed on the learned potential PET-MAD, so the simulation lets it split and rejoin with no saddle, beside any path that has one. DFT didn't test that.", "reaction_energy_eV": {"rev-vdW-DF2": -5.12, "r²SCAN+rVV10": -5.59, "optB88-vdW": -5.11, "RPBE": -4.73}}, {"step": "CO* + O* → CO2*", "times": "4", "rev-vdW-DF2": [1.39, 1.67, -4.9, -1.8, 0.4], "r²SCAN+rVV10": [1.45, 1.85, -6.7, -3.3, -0.9], "optB88-vdW": [1.46, 1.68, -5.0, -1.9, 0.3], "RPBE": [1.5, 1.68, -4.9, -1.8, 0.3], "bonds_at_the_saddle": "O–C 1.69 Å", "log10_prefactor": 12.9}, {"step": "CO2* → CO2(g)", "times": "4", "rev-vdW-DF2": [0.5, 0.5, 10.9, 11.8, 12.4], "r²SCAN+rVV10": [0.74, 0.74, 8.3, 9.7, 10.6], "optB88-vdW": [0.45, 0.45, 11.4, 12.2, 12.8], "RPBE": [-0.37, 0.0, 13.0, 13.1, 13.1], "log10_prefactor": 16.2}]}]}, "competing_reactions": {"fastest_steps_of_each_reactant_and_ligand": {"Ru(CO)4*": [{"step": "Ru(CO)4* → Ru(CO)3* + CO*", "values": "as above"}, {"step": "Ru(CO)4* + O* → Ru(CO)3* + CO2*", "note": "Its top isn't a converged saddle, but is held where a learned potential's was.", "rev-vdW-DF2": [0.9, 1.75, -4.8, -1.5, 0.8], "r²SCAN+rVV10": [0.99, 1.88, -6.2, -2.7, -0.2], "optB88-vdW": [0.87, 1.7, -4.2, -1.1, 1.1], "RPBE": [0.77, 1.67, -4.0, -0.9, 1.3], "log10_prefactor": 13.8}, {"step": "Ru(CO)4* → Ru(CO)4(g)", "rev-vdW-DF2": [4.19, 4.19, -25.0, -17.3, -11.9], "r²SCAN+rVV10": [4.85, 4.85, -32.2, -23.2, -16.9], "optB88-vdW": [3.91, 3.91, -22.1, -14.8, -9.8], "RPBE": [2.11, 2.11, -3.0, 1.0, 3.7], "log10_prefactor": 19.5}], "O2*": [{"step": "O2* → 2 O*", "note": "Its lowest proposed path had no saddle. Any further barrier is the height of a pose on that path over the lowest one.", "rev-vdW-DF2": [-5.12, 0.0, 13.0, 13.1, 13.1], "r²SCAN+rVV10": [-5.59, 0.0, 13.0, 13.1, 13.1], "optB88-vdW": [-5.11, 0.0, 13.0, 13.1, 13.1], "RPBE": [-4.73, 0.0, 13.0, 13.1, 13.1], "log10_prefactor": 13.1}, {"step": "O2* → O2(g)", "rev-vdW-DF2": [1.0, 1.0, 5.8, 7.5, 8.7], "r²SCAN+rVV10": [0.82, 0.82, 7.7, 9.1, 10.1], "optB88-vdW": [1.02, 1.02, 5.5, 7.3, 8.5], "RPBE": [0.36, 0.36, 12.6, 13.1, 13.1], "log10_prefactor": 16.3}], "CO*": [{"step": "CO* → CO(g)", "rev-vdW-DF2": [2.03, 2.03, -5.3, -1.7, 0.8], "r²SCAN+rVV10": [2.22, 2.22, -7.3, -3.4, -0.6], "optB88-vdW": [1.99, 1.99, -4.8, -1.3, 1.1], "RPBE": [1.65, 1.65, -1.2, 1.7, 3.7], "log10_prefactor": 16.2}, {"step": "CO* → C* + O*", "rev-vdW-DF2": [-0.25, 2.03, -8.7, -5.1, -2.5], "r²SCAN+rVV10": [-0.44, 2.07, -9.1, -5.4, -2.8], "optB88-vdW": [-0.18, 2.13, -9.8, -5.9, -3.2], "RPBE": [0.21, 2.42, -12.9, -8.5, -5.4], "bonds_at_the_saddle": "C–O 1.77 Å", "log10_prefactor": 12.8}]}, "the_precursor_alone": {"about": "One dose and purge of the precursor on the clean face at 400 °C, in rev-vdW-DF2's simulation.", "gases_given_off_less_taken_up_per_nm2": {"CO(g)": 560000, "Ru(CO)4(g)": -140000, "Ru3(CO)12(g)": -1600}, "left_on_each_nm2": {}, "one_of_its_routes": "Ru(CO)4(g) → Ru(s) + 4 CO(g)", "steps": [{"step": "Ru(CO)4(g) → Ru(CO)4*", "rev-vdW-DF2": [-4.19, 0.0, 0.7, 2.8, 3.7], "r²SCAN+rVV10": [-4.85, 0.0, -1.1, 1.3, 2.9], "optB88-vdW": [-3.91, 0.0, 0.6, 2.7, 3.7], "RPBE": [-2.11, 0.0, 3.7, 3.7, 3.7]}, {"step": "Ru(CO)4* → Ru(CO)3* + CO*", "values": "as above"}, {"step": "Ru(CO)3* → Ru(CO)2* + CO*", "values": "as above"}, {"step": "Ru(CO)2* → Ru(CO)* + CO*", "values": "as above"}, {"step": "Ru(CO)* → Ru* + CO*", "values": "as above"}, {"step": "CO* → CO(g)", "times": "4", "values": "as above"}, {"step": "Ru* → Ru(s)", "values": "as above"}]}, "by_thermodynamics": {"about": "Each reactant's most favourable overall reaction by itself or with the film, whatever its rate, among the calculated solids and this network's gases, by rev-vdW-DF2's free energy at 300 °C.", "Ru3(CO)12": {"reaction": "Ru3(CO)12(g) → 3 Ru(s) + 6 C(s) + 6 CO2(g)", "electronic energy, and free energy at 200, 300 and 400 °C with each gas at 1 bar, in eV": {"rev-vdW-DF2": [-5.62, -7.98, -8.47, -8.93], "r²SCAN+rVV10": [-5.62, -7.99, -8.47, -8.94], "optB88-vdW": [-5.04, -7.4, -7.89, -8.35], "RPBE": [-4.58, -6.95, -7.43, -7.9]}, "agreement": "The functionals agree on the sign at 300 °C, where they differ by up to 1.04 eV, or 13% of its mean size."}, "O2": {"reaction": "Ru(s) + O2(g) → RuO2(s)", "electronic energy, and free energy at 200, 300 and 400 °C with each gas at 1 bar, in eV": {"rev-vdW-DF2": [-3.52, -2.56, -2.37, -2.18], "r²SCAN+rVV10": [-3.73, -2.77, -2.58, -2.4], "optB88-vdW": [-3.79, -2.83, -2.64, -2.45], "RPBE": [-2.5, -1.54, -1.35, -1.16]}, "agreement": "The functionals agree on the sign at 300 °C, where they differ by up to 1.29 eV, or 58% of its mean size."}}, "decomposition_in_the_gas": {"method": "Single points in Gaussian bases in our DFT code, on PBE0-D3(BJ) structures, for the single steps that a search with the learned potential OrbMol-v2 found likeliest. Saddles have transition-state theory's rates, and bonds that break without one a ceiling, from rejoining at every collision. The rates are for 10 Pa of the vapour in 100 Pa of N2, and are forward ones alone, so less is lost where the products rejoin. Surfaces, chains and routes of several steps aren't counted, and can be far faster. Against 5 measured rates of silanes' and aluminium alkyls' eliminations at high pressure, the rates were off by a mean factor of 18.1 in ωB97M-V, 19.8 in PBE0-D3(BJ) and 86.0 in r²SCAN-D4. As free-energy barriers, in ωB97M-V, 8 differences between them of over 0.2 eV (0.68 on average) were 29% off, and 100% had the right sign. So ωB97M-V missed our pass mark (tenfold, with differences under 50% off and 85% right in sign). No transition metal's rate was checked, nor the slowing at low pressure. These rates aren't in the simulation.", "Ru3(CO)12": {"fastest_at_400_°C": "Ru(CO)4 → Ru(CO)3 + CO", "log10 of a ceiling on the calculated channels' forward rate per second at 200, 300 and 400 °C": {"ωB97M-V": [-1.8, 1.8, 3.9], "PBE0-D3(BJ)": [0.5, 3.7, 4.4], "r²SCAN-D4": [1.1, 4.1, 5.3], "ωB97M(2)": [-1.0, 2.4, 4.8]}, "notes_on_the_results": {"doubts": ["The splitting of Ru3(CO)12 isn't counted as decomposition. In ωB97M-V, under 0.1% of the formula units in 10 Pa are single Ru(CO)4 at 100 °C, and 94.7% at 400 °C. The total lacks their reactions with each other, and the oligomers' own channels, but for a neutral ligand's loss."]}}, "O2": {"fastest_at_400_°C": "O2 → 2 O", "log10 of a ceiling on the calculated channels' forward rate per second at 200, 300 and 400 °C": {"ωB97M-V": [-48.3, -38.7, -32.0], "PBE0-D3(BJ)": [-49.1, -39.4, -32.5], "r²SCAN-D4": [-51.4, -41.2, -34.1], "ωB97M(2)": [-47.9, -38.4, -31.7], "CCSD(T)": [-45.8, -36.6, -30.2]}}}}, "simulated_growth": {"about": "Simulated every 25 °C. Growth is the metal's atoms a nm² in the last cycle, and counts from 0.15. It's unlimited, as in chemical vapour deposition, if it's over 30 or if a dose of the precursor by itself still deposits over a quarter as much after 200 to 1,900 s of it, on the shared steps, which lack any traps or routes that this cycle's add. That deposit may then still be changing, by tenfold or more. What one reactant deposits otherwise is named at about that share, and etching is a net loss of the metal. Such rates assume an endless supply of gas. Self-limited growth needn't be saturated, since the cycle may clear the residues that stop a reactant by itself. A window is where growth is self-limited, the metal's share of the deposit is within 9 at.% of the film's, the precursor doesn't go on depositing with its residues, and no foreign solid is named. One is named only if it's favoured at the end of every dose (in unlimited growth, of the precursor's), among the elements and the incomplete set of compounds, nearly all binary, that were calculated. The face also has to hold over one atom a nm² of each of its foreign elements, even if only in whole ligands, so a solid may be favoured within a window too. Of several, the one that gains most for each of its atoms is named, though another may be more stable. All four functionals put every checked deposition from a halide, a carbonyl or RuO4 too far uphill, by about half of its enthalpy's mean size, so a lack of growth, or etching, may be false even where they agree.", "doubt": "The precursor's carbon has no sink in the model's main runs, so any that stays shuts the face, and limits the growth by assumption. A lack of deposition by the precursor alone, or a window's upper end, is therefore no sign that it's stable. In the other limit, if its carbon can also become graphite with no barrier, which may be too easy, the precursor alone first goes on depositing at 100 °C in rev-vdW-DF2. Only bare C atoms and chains become graphite, so any other fragments can jam the face, and delay that by over 100 K. RuO2 leaves as fast as its vapour pressure in the model allows at 500 °C in RPBE. That rate is an upper bound, and the pressure can be several powers of ten off, so any etching, onset or end of growth there is unsure. Whether rev-vdW-DF2 has a window rests on which adsorbates are assumed to crowd each other.", "rev-vdW-DF2": {"outcomes": {"50 to 75 °C": "self-limited growth", "100 to 375 °C": "unlimited growth", "400 to 650 °C": "unlimited growth, with solid C favoured"}, "°C": [100, 150, 200, 250, 300, 350, 400], "Ru in a cycle": [5.0, 43, 1200, 18000, 160000, 190000, 140000], "Ru from the precursor alone, with no sink for its carbon": [1.7, 39, 1200, 18000, 160000, 190000, 140000], "Ru from the precursor alone, if its residues can form solids, and its carbon graphite, with no barrier": [1.7, 39, 1200, 18000, 160000, 190000, 140000], "C left in broken ligands by its first dose": [0, 0, 0, 0, 0, 0, 0]}, "r²SCAN+rVV10": {"outcomes": {"50 to 75 °C": "self-limited growth, with solid RuO2 favoured", "100 to 125 °C": "self-limited growth", "150 to 425 °C": "unlimited growth", "450 to 650 °C": "unlimited growth, with solid C favoured"}, "°C": [100, 150, 200, 250, 300, 350, 400], "Ru in a cycle": [4.0, 6.6, 89, 1800, 22000, 170000, 220000], "Ru from the precursor alone, with no sink for its carbon": [0.059, 4.5, 86, 1800, 22000, 170000, 220000], "Ru from the precursor alone, if its residues can form solids, and its carbon graphite, with no barrier": [0.059, 4.5, 86, 1800, 22000, 170000, 220000], "C left in broken ligands by its first dose": [0, 0, 0, 0, 0, 0, 0.009]}, "optB88-vdW": {"outcomes": {"50 °C": "self-limited growth, with solid RuO2 favoured", "75 °C": "self-limited growth", "100 to 375 °C": "unlimited growth", "400 to 650 °C": "unlimited growth, with solid C favoured"}, "°C": [100, 150, 200, 250, 300, 350, 400], "Ru in a cycle": [6.5, 130, 3200, 42000, 250000, 200000, 140000], "Ru from the precursor alone, with no sink for its carbon": [2.2, 130, 3200, 42000, 250000, 200000, 140000], "Ru from the precursor alone, if its residues can form solids, and its carbon graphite, with no barrier": [2.2, 130, 3200, 42000, 250000, 200000, 140000], "C left in broken ligands by its first dose": [0, 0, 0, 0, 0, 0, 0]}, "RPBE": {"outcomes": {"50 to 650 °C": "unlimited growth"}, "°C": [100, 150, 200, 250, 300, 350, 400], "Ru in a cycle": [1200, 21000, 140000, 160000, 150000, 140000, 140000], "Ru from the precursor alone, with no sink for its carbon": [1200, 21000, 140000, 160000, 150000, 140000, 140000], "Ru from the precursor alone, if its residues can form solids, and its carbon graphite, with no barrier": [1200, 21000, 140000, 160000, 150000, 140000, 140000], "C left in broken ligands by its first dose": [0, 0, 0, 0, 0, 0, 0]}, "rev-vdW-DF2, if every adsorbate crowds every other": {"50 to 525 °C": "no growth of Ru, with solid RuO2 favoured", "550 to 650 °C": "unlimited growth, with solid C favoured"}}, "one_simulated_cycle": {"about": "Cycle 3 of rev-vdW-DF2's simulation at 75 °C, on each nm². Only the largest amounts are given.", "doses": [{"dose": "Ru3(CO)12", "gases_given_off_less_taken_up": {"CO2(g)": 4.8, "Ru3(CO)12(g)": -1.4, "CO(g)": 0.22}, "left_after_its_purge": {"O*": 11, "CO*": 5.9, "Ru(CO)4*": 1.5}}, {"dose": "O2", "gases_given_off_less_taken_up": {"CO2(g)": 12, "O2(g)": -8.5}, "left_after_its_purge": {"O*": 16}}]}, "simulated_window_up_to_400_°C": {"rev-vdW-DF2": "50 to 75 °C", "r²SCAN+rVV10": "100 to 125 °C", "optB88-vdW": "75 °C", "RPBE": "none", "agreement": "The functionals disagree on whether there is one.", "rev-vdW-DF2, if every adsorbate crowds every other": "none", "what the precursor's own deposition leaves of each window if its carbon can also become graphite with no barrier": {"rev-vdW-DF2": "50 to 75 °C", "r²SCAN+rVV10": "100 to 125 °C", "optB88-vdW": "75 °C"}, "solids_within_a_cycle": "At 75 °C rev-vdW-DF2 favours solid RuO2 after O2, by 0.86 eV an atom. The model keeps such atoms on top, for another dose to remove, so a real film may be less pure, or that solid.", "self-limited growth, without the window's other conditions": {"rev-vdW-DF2": "50 to 75 °C", "r²SCAN+rVV10": "50 to 125 °C", "optB88-vdW": "50 to 75 °C", "RPBE": "none"}}}